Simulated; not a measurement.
{"conductor": "Ru (hcp)", "grain_boundary": "asymmetric 70° boundary (10 -6 -4 1)/(8 -6 -2 -9)", "guest": "N", "series": ["One N atom in each repeat of the asymmetric 70° boundary (10 -6 -4 1)/(8 -6 -2 -9) of Ru (hcp)"], "method_of_the_energies": "Plane-wave PAW DFT in our DFT code, at 0 K, without vibrations or spin–orbit coupling. The periodic cell has 238 atoms, and two boundaries about 16 Å apart, which an inversion makes alike. r²SCAN relaxed its atoms (to 0.015 eV/Å, on a coarser mesh, and without the program's test for saddles) and its third vector. The energies are single points on a mesh of 20 k-points in the whole zone, in a single layer along the normal, with a Gaussian smearing of 0.15 eV extrapolated to none, and with the search for lower electronic states on. Those in PBEsol and RPBE are on r²SCAN's structures, scaled evenly to each method's own bulk volume. The plane waves fade out smoothly around 540 eV in r²SCAN, 510 eV in PBEsol and 510 eV in RPBE. The segregation energy is the cost of moving the guest to the boundary from the perfect crystal, so a negative one favours the boundary. In the perfect crystal the guest has the lowest of 3 forms that r²SCAN relaxed, in holes that a learned potential proposed or in an atom's place. That cell is fixed, and has 144 sites and 66 k-points. Any of the host's atoms that are gained or lost count at the bulk's energy. The clean boundary has the same cutoffs and k-points.", "method_of_the_resistance": "Landauer transmission at zero bias between two semi-infinite perfect crystals, from plane-wave PAW DFT in our DFT code, in r²SCAN, PBEsol and LAK (the meta-GGA of Lebeda, Aschebrock and Kümmel), all on one structure. The junction's potential comes from a slab of 344 atoms, with about 15 Å or more of each crystal, k-points that span 38 Å or more, a Gaussian smearing of 0.1 eV and no search for lower electronic states. Each crystal's potential comes from a bulk run of its own. The plane waves fade out smoothly around 540 eV in r²SCAN, 510 eV in PBEsol and 570 eV in LAK. The conductance per area, G, is averaged over the electrons' energies at 300 K, with the atoms at rest, and is summed over 52 inequivalent k-points in r²SCAN, on a fixed mesh of 10×10. With G₁ and G₂ the perfect crystals' ballistic conductances, the specific resistance is 1/G − (1/G₁ + 1/G₂)/2, a formula that takes the arriving electrons' directions to be randomised. 1 fΩ m² is 10⁻¹⁵ Ω m². The junction is one boundary of the periodic cell, cut midway to the next on each side, and not relaxed again. The program's second, refined self-consistent run was left out.", "structure_found_by": "The clean boundary is the lowest that r²SCAN relaxed after a search on learned potentials. The learned potential PET-MAD relaxed one N atom in each of 152 of the boundary's holes, which gave 130 unlike sites that lie within 4 Å of its plane and beside a disturbed atom. This series takes that potential's three lowest, and others spread evenly over its ranks. This one was number 67 from the lowest, and r²SCAN relaxed it, with no annealing. The guests repeat with the cell.", "tests": "For three lone O and C atoms at such boundaries in Ru and Cu, finer meshes at the boundary changed the segregation energy by at most 0.025 eV (2.5%). A finer sum over k-points, with 15 Å of each crystal in place of 11, changed the added resistance by at most 3% of itself. Thicker grains weren't tested with a guest. Without one, grains about 1.7 times as thick changed the resistance by 7% in MoSi2, by 4% in Cu and by under 2% in seven other conductors. On 15 ordered grain boundaries in 11 conductors, 25 Å of each crystal in the slab changed the resistance by at most 0.5%. As a second code, SIESTA with TBtrans repeated 21 of our smaller general boundaries and faults in PBEsol, on the same structures and by the same formula. Of those, 9 had guests, and all were drawn at random. Our DFT code's whole resistance differed from SIESTA's by a median 0.9%, and by at most 19%.", "lab_check": "We found no usable measurement of what a known amount of an impurity adds to a boundary's resistance. On elemental metals' clean boundaries this method missed its lab check, as in earlier studies, since real polycrystals resisted up to several times as much. These energies haven't been compared with measurements.", "geometry": {"chosen": "At random, from the boundaries with unlike planes on the two sides that fit a small periodic cell, are turned by over 15° and lie over 10° from a symmetric one. It stands for a general boundary, but isn't a draw from a real film's.", "lower grain": {"plane": "(10 -6 -4 1)", "along_x": "[0 -1 1 -2]"}, "upper grain": {"plane": "(8 -6 -2 -9)", "along_x": "[-2 -5 7 0]"}, "disorientation_deg": 70, "that_smallest_equivalent_rotation's_axis_from_the_boundary's_normal_deg": 36, "largest_strain_of_either_grain_in_the_plane_percent": 0.14, "r²SCAN_lattice_constants_A": [2.704, 2.704, 4.262]}, "guests_per_nm2": 0.99, "segregation_energy_eV": {"r²SCAN": -0.64, "PBEsol": -0.57, "RPBE": -0.6}, "second_code": {"about": "The segregation energy in eV, from r²SCAN single points without spin in both programs, on the same structures and the same coarser k-points. VASP's cutoff is 600 eV.", "our DFT code": -0.653, "VASP": -0.642, "difference_percent": -1.7}, "resistance": {"r²SCAN": {"specific_resistance_fOhm_m2": 0.82, "conductance_per_fOhm_m2": 0.6878, "perfect_crystal's_ballistic_conductance_per_fOhm_m2": {"lower grain": 1.48, "upper grain": 1.69}, "percent_of_channels_reflected": {"lower grain": 53.6, "upper grain": 59.2}, "percent_that_must_reflect_for_want_of_a_channel_at_the_same_wavevector_of_this_cell": {"lower grain": 0.0, "upper grain": 12.0}, "change_in_the_resistance_on_every_other_k_point_percent": 0.6}, "PBEsol": {"specific_resistance_fOhm_m2": 0.823, "conductance_per_fOhm_m2": 0.685, "perfect_crystal's_ballistic_conductance_per_fOhm_m2": {"lower grain": 1.48, "upper grain": 1.68}, "percent_of_channels_reflected": {"lower grain": 53.6, "upper grain": 59.2}, "percent_that_must_reflect_for_want_of_a_channel_at_the_same_wavevector_of_this_cell": {"lower grain": 0.0, "upper grain": 13.0}, "change_in_the_resistance_on_every_other_k_point_percent": 0.4}, "LAK": {"specific_resistance_fOhm_m2": 0.826, "conductance_per_fOhm_m2": 0.6853, "perfect_crystal's_ballistic_conductance_per_fOhm_m2": {"lower grain": 1.48, "upper grain": 1.69}, "percent_of_channels_reflected": {"lower grain": 53.8, "upper grain": 59.4}, "percent_that_must_reflect_for_want_of_a_channel_at_the_same_wavevector_of_this_cell": {"lower grain": 0.0, "upper grain": 12.0}, "change_in_the_resistance_on_every_other_k_point_percent": 0.6}}, "its_range_across_methods_as_percent_of_their_mean": 0.7, "resistivity_that_one_such_boundary_across_a_line_every_10_nm_would_add_uOhm_cm": {"r²SCAN": 8.2, "PBEsol": 8.23, "LAK": 8.26}, "the_clean_boundary": {"r²SCAN_energy_J_m2": 2.21, "specific_resistance_fOhm_m2": {"r²SCAN": 0.76, "PBEsol": 0.763, "LAK": 0.765}}, "added_resistance": {"fOhm_m2": {"r²SCAN": 0.061, "PBEsol": 0.06, "LAK": 0.061}, "as_percent_of_the_clean": {"r²SCAN": 8.0, "PBEsol": 7.9, "LAK": 8.0}, "agreement": "Every method has the resistance rise.", "fOhm_m2_on_every_other_k_point": {"r²SCAN": 0.063, "PBEsol": 0.063, "LAK": 0.063}}, "the_boundary": {"about": "In r²SCAN, against the perfect crystal with as many atoms. An atom is disturbed if its dozen or so nearest neighbours lie, as a root mean square, over 0.26 Å from their places on either side. Those counts, the distances and the holes are of the host's atoms alone. A guest's neighbours reach to 1.25 times its shortest bond to another element, allowing for the atoms' sizes.", "guests": [{"height_over_the_boundary's_plane_A": 3.0, "neighbours_A": [["Ru", 1.89], ["Ru", 1.91], ["Ru", 1.92], ["Ru", 1.93]], "Voronoi_volume_A3": 9.7, "Bader_charge_e": -0.97}], "the_guest_in_the_bulk": {"sort": "an added atom", "neighbours_A": [["Ru", 2.01], ["Ru", 2.01], ["Ru", 2.01], ["Ru", 2.01], ["Ru", 2.01], ["Ru", 2.01]], "Voronoi_volume_A3": 8.1, "Bader_charge_e": -1.13}, "farthest_that_a_host_atom_moved_A": 0.7, "with_the_guests": {"repeat's_area_A2": 100.7, "excess_volume_A3_per_A2": 0.34, "disturbed_atoms_per_nm2": 39.7, "thickness_of_their_layer_A": 6.9, "change_in_pairs_within_3.24_A_per_nm2": {"Ru–Ru": -17.9}, "shortest_distances_A": {"Ru–Ru": {"here": 2.39, "in_the_bulk": 2.64}}, "roomiest_hole's_distance_to_its_atoms_A": {"here": 2.12, "in_the_bulk": 1.89}}, "clean": {"repeat's_area_A2": 100.7, "excess_volume_A3_per_A2": 0.29, "disturbed_atoms_per_nm2": 38.7, "thickness_of_their_layer_A": 6.9, "change_in_pairs_within_3.24_A_per_nm2": {"Ru–Ru": -16.9}, "shortest_distances_A": {"Ru–Ru": {"here": 2.39, "in_the_bulk": 2.64}}, "roomiest_hole's_distance_to_its_atoms_A": {"here": 2.11, "in_the_bulk": 1.89}}}, "structure": {"repeat_in_the_plane_A": [[9.7382, 0.0, 0.0], [4.1066, 10.3436, 0.0]], "lower_crystal": {"fills_the_heights_below_A": -0.134, "vectors_A": [[-9.7382, 0.0, 0.0], [-4.1066, -10.3436, 0.0], [-3.7427, -2.0334, 0.2681]], "atoms_A": [["Ru", 5.054, 1.687, -1.586], ["Ru", 3.558, 0.169, -0.022]]}, "atoms_between_A": [["Ru", 3.565, 0.167, -0.022], ["Ru", 10.279, 10.177, 0.022], ["Ru", 3.912, 8.489, 0.292], ["Ru", 6.545, 8.134, 0.327], ["Ru", 9.918, 6.443, 0.547], ["Ru", 2.798, 6.115, 0.572], ["Ru", 6.174, 4.415, 0.776], ["Ru", 8.798, 4.071, 0.796], ["Ru", 2.451, 2.377, 1.023], ["Ru", 5.059, 2.041, 1.082], ["Ru", 8.416, 0.346, 1.302], ["Ru", 1.322, 0.012, 1.357], ["Ru", 8.786, 8.661, 1.609], ["Ru", 11.405, 8.318, 1.679], ["Ru", 5.031, 6.623, 1.88], ["Ru", 7.658, 6.281, 1.922], ["Ru", 11.06, 4.58, 2.091], ["Ru", 3.939, 4.251, 2.141], ["Ru", 9.942, 2.196, 2.387], ["Ru", 7.302, 2.561, 2.388], ["Ru", 3.544, 0.502, 2.671], ["Ru", 6.162, 0.197, 2.684], ["Ru", 3.916, 8.849, 2.928], ["Ru", 6.504, 8.491, 2.991], ["Ru", 9.942, 6.787, 3.239], ["Ru", 2.807, 6.485, 3.284], ["Ru", 8.828, 4.398, 3.446], ["Ru", 6.185, 4.75, 3.48], ["Ru", 2.449, 2.694, 3.724], ["Ru", 5.057, 2.379, 3.745], ["Ru", 8.375, 0.742, 3.89], ["Ru", 1.306, 0.343, 4.035], ["Ru", 8.87, 8.992, 4.211], ["Ru", 11.446, 8.728, 4.427], ["Ru", 7.624, 6.641, 4.525], ["Ru", 5.027, 7.019, 4.635], ["Ru", 11.034, 4.88, 4.744], ["Ru", 3.945, 4.606, 4.762], ["Ru", 9.963, 2.536, 4.996], ["Ru", 7.303, 2.924, 5.069], ["Ru", 3.591, 0.785, 5.378], ["Ru", 6.195, 0.502, 5.477], ["Ru", 8.798, 4.907, 5.962], ["Ru", 12.23, 6.767, 6.005], ["Ru", 7.08, 8.652, 6.041], ["Ru", 9.666, 7.348, 6.042], ["Ru", 8.765, 0.026, 6.223], ["Ru", 6.173, 5.22, 6.237], ["Ru", 5.026, 2.816, 6.267], ["Ru", 2.383, 2.834, 6.536], ["Ru", 1.454, 0.233, 6.661], ["Ru", 4.524, 8.276, 6.695], ["Ru", 3.693, 4.961, 7.188], ["Ru", 9.511, 2.366, 7.333], ["Ru", 11.422, 8.739, 7.397], ["Ru", 10.806, 4.885, 7.448], ["Ru", 6.995, 1.868, 7.629], ["Ru", 7.775, 6.83, 7.863], ["Ru", 8.952, 9.195, 8.024], ["Ru", 8.006, 4.259, 8.131], ["Ru", 4.22, 1.475, 8.156], ["Ru", 5.229, 6.47, 8.498], ["Ru", 5.536, 3.831, 8.588], ["Ru", 6.251, 8.885, 8.607], ["Ru", 8.796, 0.336, 8.814], ["Ru", 1.707, 1.281, 8.824], ["Ru", 12.179, 6.208, 9.057], ["Ru", 2.826, 3.567, 9.104], ["Ru", 3.674, 8.382, 9.284], ["Ru", 9.581, 5.862, 9.557], ["Ru", 10.047, 3.322, 9.659], ["Ru", 6.202, 0.444, 9.733], ["Ru", 10.729, 8.235, 9.834], ["N", 8.869, 1.823, 9.978], ["Ru", 6.972, 5.469, 10.133], ["Ru", 7.272, 2.856, 10.219], ["Ru", 3.62, 0.076, 10.317], ["Ru", 8.103, 7.859, 10.323], ["Ru", 4.363, 5.104, 10.617], ["Ru", 4.721, 2.436, 10.684], ["Ru", 5.092, 10.049, 10.838], ["Ru", 5.501, 7.467, 10.934], ["Ru", 11.514, 4.751, 11.207], ["Ru", 2.134, 2.089, 11.278], ["Ru", 12.215, 9.681, 11.406], ["Ru", 2.87, 7.102, 11.492], ["Ru", 8.866, 4.413, 11.737], ["Ru", 9.256, 1.729, 11.848], ["Ru", 9.579, 9.346, 11.943], ["Ru", 9.987, 6.761, 12.009], ["Ru", 6.227, 3.988, 12.272], ["Ru", 6.589, 1.348, 12.288], ["Ru", 6.967, 8.988, 12.471], ["Ru", 7.363, 6.392, 12.556], ["Ru", 3.619, 3.63, 12.79], ["Ru", 3.992, 1.004, 12.824], ["Ru", 4.356, 8.624, 13.039], ["Ru", 4.738, 6.008, 13.083], ["Ru", 10.733, 3.266, 13.334], ["Ru", 1.37, 0.637, 13.357], ["Ru", 11.478, 8.26, 13.569], ["Ru", 11.852, 5.647, 13.643], ["Ru", 8.093, 2.894, 13.863], ["Ru", 8.479, 0.27, 13.891], ["Ru", 8.86, 7.889, 14.118], ["Ru", 9.233, 5.274, 14.172], ["Ru", 5.488, 2.523, 14.392], ["Ru", 9.97, 10.244, 14.425], ["Ru", 6.231, 7.514, 14.651], ["Ru", 6.608, 4.915, 14.712], ["Ru", 2.867, 2.154, 14.928], ["Ru", 7.352, 9.874, 14.965], ["Ru", 3.615, 7.146, 15.193], ["Ru", 3.989, 4.532, 15.24], ["Ru", 9.982, 1.79, 15.466], ["Ru", 4.73, 9.516, 15.504], ["Ru", 10.726, 6.781, 15.734], ["Ru", 11.107, 4.161, 15.772], ["Ru", 7.363, 1.414, 16.0], ["Ru", 11.844, 9.143, 16.045]], "upper_crystal": {"fills_the_heights_above_A": 16.152, "vectors_A": [[-9.7382, 0.0, 0.0], [-4.1066, -10.3436, 0.0], [0.7426, 4.988, 0.2679]], "atoms_A": [["Ru", 8.104, 6.408, 16.264], ["Ru", 8.482, 3.792, 16.308]]}}, "run_times": ["relaxations of the guest in the boundary's holes, on the learned potential PET-MAD (238 atoms): 733 s on 32 vCPUs (AMD EPYC).", "r²SCAN relaxation of the boundary with its guest, in our DFT code (238 atoms): 1,075 s on 32 vCPUs (Intel Xeon).", "r²SCAN single points of the grains' perfect crystals, in our DFT code, 2 runs (2 atoms): 10 to 12 s each on one H200.", "r²SCAN relaxation of the clean boundary, in our DFT code (236 atoms): 16 s on one H200.", "relaxations of the guest in the perfect crystal's holes, on the learned potential PET-MAD (145 atoms): 69 s on 32 vCPUs (AMD EPYC).", "r²SCAN relaxation of the guest in the perfect crystal, in our DFT code, 3 runs (144 to 145 atoms): 16 to 20 s each on one H200.", "r²SCAN single point of the perfect supercell, in our DFT code (144 atoms): 56 s on 16 vCPUs (AMD EPYC).", "r²SCAN single point of the guest in the perfect crystal, in our DFT code (145 atoms): 98 s on one H200.", "r²SCAN single point of the perfect supercell, in our DFT code (144 atoms): 72 s on one H200.", "PBEsol relaxation of the bulk, in our DFT code (2 atoms): 8 s on 16 vCPUs (AMD EPYC).", "PBEsol single point of the guest in the perfect crystal, in our DFT code (145 atoms): 56 s on one H200.", "PBEsol single point of the perfect supercell, in our DFT code (144 atoms): 40 s on one H200.", "RPBE relaxation of the bulk, in our DFT code (2 atoms): 9 s on 16 vCPUs (AMD EPYC).", "RPBE single point of the guest in the perfect crystal, in our DFT code (145 atoms): 58 s on one H200.", "RPBE single point of the perfect supercell, in our DFT code (144 atoms): 44 s on one H200.", "r²SCAN single point of the bicrystal with its guests, in our DFT code (238 atoms): 97 s on one H100.", "PBEsol single point of the bicrystal with its guests, in our DFT code (238 atoms): 51 s on one H100.", "PBEsol single points of the grains' perfect crystals, in our DFT code (2 atoms): 13 s on one H200.", "RPBE single point of the bicrystal with its guests, in our DFT code (238 atoms): 67 s on one H100.", "RPBE single points of the grains' perfect crystals, in our DFT code (2 atoms): 9 s on one H200.", "r²SCAN single point of the bicrystal, in our DFT code (236 atoms): 90 s on one H200.", "PBEsol single point of the bicrystal, in our DFT code (236 atoms): 50 s on one H200.", "RPBE single point of the bicrystal, in our DFT code (236 atoms): 46 s on one H200.", "r²SCAN transmission in our DFT code (344 atoms): 334 s on one H100.", "PBEsol transmission in our DFT code (344 atoms): 310 s on one H100.", "LAK transmission in our DFT code (344 atoms): 371 s on one H100.", "r²SCAN transmission in our DFT code (343 atoms): 297 s on one H200.", "PBEsol transmission in our DFT code (343 atoms): 279 s on one H200.", "LAK transmission in our DFT code (343 atoms): 324 s on one H200.", "r²SCAN relaxation of the boundary with its guests taken out again, in our DFT code (236 atoms): 398 s on 32 vCPUs (Intel Xeon)."]}